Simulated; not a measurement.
{"formula": "Mg8IrBi2", "space_group": "C2/m", "property": "Bader charges", "method": {"name": "r²SCAN, with Bader's analysis of the density", "program": "our DFT code", "known_error": "In our tests on over 100 crystals, our DFT code's and VASP's mean charges of an element differed by 0.01 e in the median, and by about 0.3 e at most, in perchlorates, where our DFT code's match a calculation with all the electrons."}, "notes": ["Sites are numbered by element in the order of the structure's list, and are given only where an element's atoms differ by 0.05 e or more.", "A Bader charge is not an oxidation state: in a salt it's usually smaller, and in an alloy it also counts how the atoms share the space.", "Our own script averages the atoms' charges, and gives any maximum of the density on a bond between two like atoms of a non-metal or metalloid to those atoms.", "Electrons between the atoms, as in an electride, count as an atom's unless the density has a maximum there.", "The values leave out spin–orbit coupling."], "values": {"mean_charges_e": {"Mg": 1.39, "Ir": -6.18, "Bi": -2.49}, "charges_of_unlike_sites_e": {"Mg1": 1.31, "Mg2": 1.47, "Mg3": 1.34, "Mg4": 1.47}, "mean_basin_volumes_Å3": {"Mg": 8.9, "Ir": 67.8, "Bi": 55.8}}, "structure": {"cell": {"a": 16.645, "b": 4.703, "c": 6.994, "beta": 113.9}, "sites": [["Mg", "4i", 0.0822, 0, 0.4082], ["Mg", "4i", 0.1431, 0, 0.9272], ["Mg", "4i", 0.3326, 0, 0.7614], ["Mg", "4i", 0.4781, 0, 0.1792], ["Ir", "2a", 0, 0, 0], ["Bi", "4i", 0.3173, 0, 0.3163]], "relaxed_in": "r²SCAN", "starting_structure": "a calculated one from the Alexandria database"}, "ground_state": {"method": "r²SCAN", "program": "our DFT code", "energy_above_hull_meV_per_atom": 88, "magnetic_order": "none"}, "run_times": {"this_property": ["Our DFT code, r²SCAN single point with Bader charges (11 atoms, 384 k-points): 19 s on 16 vCPUs (Intel Xeon)."]}}